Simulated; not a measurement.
{"formula": "Na2Pd3O4", "space_group": "Immm", "property": "surface energy and band edges", "of": {"face": "(0 1 1)", "termination": "Pd, with O at 0.12 Å beneath it as cut"}, "method": {"name": "r²SCAN on a slab, with HSE06 for the band edges that are marked so", "program": "dft", "known_error": "In our tests on ten faces, ionisation energies were on average 0.4 eV off in HSE06 and 0.8 in r²SCAN, and up to 1.1 and 1.7 too low (MgO), and seven faces' affinities 0.3 and 0.4 eV off on average, and up to 0.9 and 1.2; the surface energy is untested."}, "notes": ["The band edges are the crystal's own, and leave out the face's states in the gap.", "The cut breaks 18.4 Pd–O (2.04 Å), 9.2 Na–O (2.75 Å) and 4.6 Pd–Pd (2.81 Å) bonds per nm², for the two new faces together.", "The slab is bare and stoichiometric. A learned potential (PET-OMat) chose its cut and starting positions, from which r²SCAN relaxed it, with its middle held. A reconstruction may have been missed."], "caution": "Some of these results are doubtful; see the notes after them.", "structure": {"cell": {"a": 3.056, "b": 5.467, "c": 13.136}, "sites": [["Na", "4i", 0, 0, 0.2018], ["Pd", "2b", 0, 0.5, 0.5], ["Pd", "4j", 0.5, 0, 0.3932], ["O", "8l", 0, 0.2464, 0.3842]], "relaxed_in": "r²SCAN", "starting_structure": "a calculated one from the Materials Project", "slab": {"atoms": 36, "thickness_A": 20.2, "surface_cell": {"a": 3.06, "b": 7.28, "gamma": 77.9}}}, "values": {"surface_energy_J_per_m2": 1.17, "ionisation_energy_eV": 4.18, "electron_affinity_eV": 3.6, "ionisation_energy_hse06_eV": 4.89, "electron_affinity_hse06_eV": 2.91, "gap_at_face_eV": 0.14, "empty_surface_states_below_conduction_bottom_eV": 0.44, "tensile_surface_stress_averaged_over_directions_N_per_m": 2.0, "outer_atoms_move_out_from_slab_middle_A": {"Pd": -0.19}}, "ground_state": {"method": "r²SCAN", "program": "dft", "energy_above_hull_meV_per_atom": 0, "magnetic_order": "none"}, "notes_on_the_results": {"notes": ["Relaxing forms new Pd–O bonds of 2.09 Å in place of severed ones.", "It moves Pd atoms by up to 1.2 Å, so the values are of a face that has rearranged, and may no longer end as it was cut.", "Another cut of this face gives 1.32 J/m².", "The remaining notes are on the crystal's structure and ground state.", "In our tests on compounds of Rh, Ir, Pd, Pt or Au with oxygen or a halogen, so narrow a gap in r²SCAN was typically 45 to 65% narrower than HSE06's, which may itself be too wide."]}, "run_times": {"this_property": ["The learned potential PET-OMat, first guess at the structure, which DFT may not use (9 atoms): 12 s on 4 vCPUs (AMD EPYC).", "The learned potential PET-OMat, screening and relaxations of candidate slabs, 3 runs (at most 128 atoms): from 62 s (1 face) to 5.5 min (15 faces) on 16 vCPUs, summing to 8.0 min.", "r²SCAN relaxation in a fixed cell, 10 runs (cell with vacuum): from 9 s (18 atoms, 40 k-points, 5 steps) to 76 s (72 atoms, 36 k-points, 7 steps) on 16 vCPUs, summing to 6.2 min.", "r²SCAN single point, 6 runs: from 7 s (18 atoms, 18 k-points, cell with vacuum) to 25 s (27 atoms, 14 k-points, cell with vacuum) on 4 vCPUs (AMD EPYC), summing to 98 s.", "r²SCAN single point, 10 runs: from 14 s (27 atoms, 60 k-points, cell with vacuum) to 1.9 min (72 atoms, 72 k-points, cell with vacuum) on 16 vCPUs, summing to 8.0 min.", "r²SCAN single point with band energies, 3 runs (cell with vacuum): from 25 s (27 atoms, 60 k-points, bands at 37 k-points) to 1.9 min (45 atoms, 108 k-points, bands at 25 k-points) on 16 vCPUs (AMD EPYC), summing to 2.9 min.", "r²SCAN single point with band energies, 2 runs (9 atoms, bands at 1 k-point): 6 s (135 k-points) and 10 s (288 k-points) on 4 vCPUs (AMD EPYC).", "HSE06 single point with band energies (9 atoms, 135 k-points, bands at 4 k-points): 19 s on 16 vCPUs (Intel Xeon).", "HSE06 single point, 4 runs (cell with vacuum): from 17 s (18 atoms, 18 k-points) to 6.4 min (54 atoms, 14 k-points) on 16 vCPUs, summing to 9.0 min.", "Together these used 9.3 vCPU-hours.", "These runs were for 4 cuts of its faces together."]}}